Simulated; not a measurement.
{"series": "Loss of NHEt from MMe3(NHEt) as a radical, in the gas", "what_changes": "the central atom, M", "about": "These values are gathered from the members' own records, and the series may have further members that aren't given here. A pair of members is compared in the methods that have both. The methods disagree on it if two put it in opposite orders, each by more than any stated margin, and it's otherwise too close to tell if one is within that margin. Signs are counted likewise. A percentage is null where the mean size is within the margin. Agreement between methods doesn't show that they're right.", "quantities": [{"quantity": "the reaction's enthalpy at 298 K, in kJ/mol", "methods_and_checks": ["Single points, in Gaussian bases, on PBE0-D3(BJ) structures, with shared vibrational and spin–orbit terms. CCSD(T) is in a triple-zeta basis, with MP2's correction to quadruple zeta. A member may never have been made. The check that follows covers only the members that are marked as within it. On 36 measured main-group bond enthalpies (nearly all to H, halogens or alkyls, and none of them to Ga or In), ωB97M-V is off by a mean of 10 kJ/mol (3.1%), and passes the marks that were set beforehand."], "members": [{"member": "SiMe3(NHEt)", "ωB97M-V": 430.9, "PBE0-D3(BJ)": 402.6, "r²SCAN-D4": 390.7, "ωB97M(2)": 430.8, "CCSD(T)": 425.8}, {"member": "GeMe3(NHEt)", "ωB97M-V": 339.5, "PBE0-D3(BJ)": 326.9, "r²SCAN-D4": 314.4, "ωB97M(2)": 350.0, "CCSD(T)": 348.8}, {"member": "SnMe3(NHEt)", "ωB97M-V": 290.7, "PBE0-D3(BJ)": 277.8, "r²SCAN-D4": 264.3, "ωB97M(2)": 298.8, "CCSD(T)": 298.0}], "agreement": {"margin": 4.0, "all methods": {"on_each_member's_sign": {"agree": 3, "disagree": 0}, "on_each_pair's_order": {"agree": 3, "disagree": 0}}, "PBE0-D3(BJ) against ωB97M-V": {"on_each_member's_sign": {"agree": 3, "disagree": 0}, "on_each_pair's_order": {"agree": 3, "disagree": 0}, "mean_difference": -17.9, "mean_absolute_difference_as_percent_of_the_mean_size": 5.1, "mean_absolute_difference_in_changes_between_members_as_percent_of_their_mean_size": 11.2}, "r²SCAN-D4 against ωB97M-V": {"on_each_member's_sign": {"agree": 3, "disagree": 0}, "on_each_pair's_order": {"agree": 3, "disagree": 0}, "mean_difference": -30.6, "mean_absolute_difference_as_percent_of_the_mean_size": 8.6, "mean_absolute_difference_in_changes_between_members_as_percent_of_their_mean_size": 10.8}, "ωB97M(2) against ωB97M-V": {"on_each_member's_sign": {"agree": 3, "disagree": 0}, "on_each_pair's_order": {"agree": 3, "disagree": 0}, "mean_difference": 6.17, "mean_absolute_difference_as_percent_of_the_mean_size": 1.8, "mean_absolute_difference_in_changes_between_members_as_percent_of_their_mean_size": 7.6}, "CCSD(T) against ωB97M-V": {"on_each_member's_sign": {"agree": 3, "disagree": 0}, "on_each_pair's_order": {"agree": 3, "disagree": 0}, "mean_difference": 3.83, "mean_absolute_difference_as_percent_of_the_mean_size": 2.0, "mean_absolute_difference_in_changes_between_members_as_percent_of_their_mean_size": 10.3}}}, {"quantity": "the length of the bond that breaks, in Å", "methods_and_checks": ["Relaxed in PBE0-D3(BJ), in the DFT code. On 33 measured gas-phase bond lengths, PBE0-D3(BJ) is off by a mean of 0.009 Å (0.5%), and passes the marks that were set beforehand."], "members": [{"member": "SiMe3(NHEt)", "PBE0-D3(BJ)": 1.725}, {"member": "GeMe3(NHEt)", "PBE0-D3(BJ)": 1.846}, {"member": "SnMe3(NHEt)", "PBE0-D3(BJ)": 2.04}]}]}